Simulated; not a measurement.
{"formula": "Ti5FeIr4", "space_group": "P4/mmm", "property": "optical response and colour of a metal", "method": {"name": "r²SCAN", "program": "dft", "known_error": "In our tests on 21 metals, its reflectance near 633 nm missed the measured one by 4 percentage points in the median, but by 19 to 28 in copper, TiN and AuAl₂, and in an earlier test by 38 in VN."}, "notes": ["The spectrum is that of independent particles, without local fields or spin–orbit coupling. The free electrons' damping isn't calculated, but taken as 0.1 eV. The transitions between bands are smeared by 0.1 eV, and their lifetimes, which would smooth peaks and dips, are left out.", "A reflectance is a flat surface's at normal incidence, and the colour is that of its mirror reflection in daylight. They and ε are means over polarisations. The film is free-standing and has that mean ε, and the sunlight is AM1.5G. The sphere is far smaller than the wavelength, and a value for a range is a mean over photon energy. The dip is the lowest clear local minimum from 390 to 750 nm, and its place is only rough.", "These are the figures of the magnetic order that is given, and can change much with that order. The plasma energy and colour can be far off if the moments are false.", "The lowest plasmon is taken as the first energy at which ε₁ rises through zero with an ε₂ under 2, or under 5 if that zero is sharp. The strongest peak of energy loss can lie far higher. Over 8 eV ε₁ often grazes zero, so the plasmon can be many eV wide, and another zero could have counted. Its energy hasn't been tested against measurement.", "The remaining notes are on the crystal's structure and ground state.", "r²SCAN puts the magnetic metals Cr, Fe and Co too low in energy beside many of their compounds, so one that has been made can seem unstable, most of all where that element is among its competing phases.", "r²SCAN can give a metal moments that are too large, or that the real one lacks, and can choose the wrong order."], "structure": {"cell": {"a": 2.961, "c": 16.594}, "sites": [["Ti", "1a", 0, 0, 0], ["Ti", "2g", 0, 0, 0.2072], ["Ti", "2g", 0, 0, 0.4109], ["Fe", "1d", 0.5, 0.5, 0.5], ["Ir", "2h", 0.5, 0.5, 0.1062], ["Ir", "2h", 0.5, 0.5, 0.3094]], "relaxed_in": "r²SCAN", "starting_structure": "a calculated one from the Alexandria database"}, "values": {"unscreened_plasma_energy_of_free_electrons_eV": 4.22, "least_unscreened_plasma_energy_over_polarisations_eV": 4.14, "polarisation_of_plasmon_and_onset": "none, as they are those of the mean ε", "lowest_plasmon_eV": 13.58, "interband_onset_eV": null, "reflectance_percent": {"450 nm": 52, "550 nm": 55, "633 nm": 53, "650 nm": 53}, "permittivity_at_633_nm": {"ε1": 12, "ε2": 26}, "dip_in_reflectance": {"wavelength_nm": 440, "reflectance_percent": 52}, "interband_ε2": {"0.5 eV": 40, "0.75 eV": 45, "1 eV": 28, "1.25 eV": 23, "1.5 eV": 24, "2 eV": 26, "3 eV": 23, "5 eV": 14}, "colour_CIELAB": {"L*": 79, "a*": -1, "b*": 2, "C*": 2}, "sunlight_absorbed_by_an_opaque_piece_percent": 43, "daylight_through_a_10_nm_film_percent": 16, "width_of_hyperbolic_range_eV": 0.0, "absorption_of_a_small_sphere_in_water_um2_per_um3": {"400 to 700 nm": 9.1, "700 to 1350 nm": 4.6}, "mean_interband_ε2_from_800_to_2500_nm": 31}, "ground_state": {"method": "r²SCAN", "program": "dft", "energy_above_hull_meV_per_atom": 38, "magnetic_order": "ferromagnetic"}, "notes_on_the_results": {"notes": ["The free electrons' plasma energy is 4.22 eV (4.3 across c and 4.1 along c). The mean ε₁ first rises through zero at 1.10 eV, but with an ε₂ of 27 that is too damped to count as a plasmon. The lowest zero that is sharp, or has little loss, is the plasmon at 13.58 eV.", "The mean ε₂ of the transitions between bands is already over 1 at 0.3 eV, the lowest energy that is looked at, so no onset is given. A clear window, in which it stays under 1 just above the plasmon, is looked for only where the plasmon lies under 5 eV.", "At 633 nm, depending on the polarisation, it reflects 55% across c and 48% along c, a contrast of 7 points.", "The absorption of a small sphere of it in water has no strong, clear peak between 0.5 and 5 eV, but rises to 35 μm² per μm³ by 5 eV. The sphere's plasmon needs ε₁ near −3.5 and a small ε₂.", "From 3.21 eV to 3.98 eV, ε₁ is negative for one polarisation and positive for another, and that is the widest of several such stretches. But to count as hyperbolic it has to be larger in size than ε₂ in both, and no such range is 0.05 eV wide. Within that stretch it comes nearest at 3.67 eV, where ε is −2.7 + 21i across c and 3.3 + 26i along c."]}, "run_times": {"this_property": ["r²SCAN single point with independent-particle optics (10 atoms, 1,152 k-points, 170 bands, k·p interpolation between the k-points, spin-polarised): 4.3 min on 16 vCPUs (Intel Xeon)."]}}